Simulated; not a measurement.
{"formula": "MgSe2O6F2", "space_group": "P-3", "property": "one free layer's structure and bands, and the energy to peel it off the crystal", "method": {"name": "r²SCAN+rVV10, with HSE06 for the gap that is marked so", "program": "dft", "known_error": "In our tests its exfoliation energies lay within the wide scatter of measurements for three crystals and 35% under the one measurement for a fourth, the gaps of 11 monolayers were on average a fifth narrower than tunnelling spectra give on a substrate (which itself narrows them), and the ionisation energies of three dichalcogenides were within 0.15 eV of the usual values on a substrate, so that with the narrow gaps their affinities came out 0.4 to 0.6 eV too large, while wide-gap BN's ionisation energy was 1.5 eV too small. Those tests were all without HSE06."}, "notes": ["The layer's values leave out spin–orbit coupling.", "The shortest contact between the crystal's layers is F–F.", "The layer was relaxed with about 14 Å of vacuum between its images, keeping its symmetry, and wasn't tested for distortions or unstable vibrations. Its cell is converged to about 0.3% by its stress, with any steps made between relaxations in fixed cells.", "The space group and the ground state are the bulk crystal's, as are the sizes of the errors in the later notes, though their warnings about the method hold for the layer too.", "The remaining notes are on the crystal's structure and ground state.", "The gap in r²SCAN+rVV10 is typically 20 to 30% too narrow, by our tests."], "caution": "Some of these results are doubtful; see the notes after them.", "structure": {"free_layer": {"layer_group_in_its_standard_setting": "p-3", "cell": {"a": 5.148, "b": 5.148, "gamma": 120.0}, "columns": ["element", "x", "y", "height_Å"], "atoms": [["Mg", 0.0, 0.0, 0.0], ["Se", 0.3333, 0.6667, -1.558], ["Se", 0.6667, 0.3333, 1.558], ["O", 0.0461, 0.345, -1.207], ["O", 0.2989, 0.9539, -1.207], ["O", 0.655, 0.7011, -1.207], ["O", 0.345, 0.2989, 1.207], ["O", 0.7011, 0.0461, 1.207], ["O", 0.9539, 0.655, 1.207], ["F", 0.3333, 0.6667, -3.264], ["F", 0.6667, 0.3333, 3.264]], "relaxed_in": "r²SCAN+rVV10"}, "bulk_crystal": {"cell": {"a": 5.163, "c": 6.785}, "sites": [["Mg", "1a", 0, 0, 0], ["Se", "2d", "1/3", "2/3", 0.2288], ["O", "6g", 0.0487, 0.3448, 0.1774], ["F", "2d", "1/3", "2/3", 0.481]], "relaxed_in": "r²SCAN+rVV10", "starting_structure": "a calculated one from the Alexandria database"}}, "values": {"exfoliation_energy_meV_per_Å2": 12.5, "exfoliation_energy_meV_per_atom": 26, "layer_band_gap_eV": 4.81, "layer_gap_is_direct": false, "layer_least_direct_gap_eV": 5.0, "layer_valence_top_at": "M", "layer_conduction_bottom_at": "Γ", "layer_band_gap_hse06_eV": 6.18, "layer_ionisation_energy_eV": 9.07, "layer_electron_affinity_eV": 4.26, "layer_magnetic_order": "none", "layer_thickness_between_outermost_nuclei_Å": 6.53, "layer_strain_when_freed_percent": -0.3, "layer_spacing_in_the_crystal_Å": 6.78, "shortest_contact_between_layers_Å": 2.99}, "ground_state": {"method": "r²SCAN+rVV10", "program": "dft", "energy_above_hull_meV_per_atom": 74, "magnetic_order": "none"}, "notes_on_the_results": {"notes": ["Where the edges lie is less sure than the gap, since other valleys may come close.", "In HSE06, by the DFT code, at the same positions and without spin–orbit coupling, the layer's gap is 6.18 eV, indirect by 0.16 eV. The crystal's gap in HSE06 is 5.91 eV."]}, "run_times": {"this_property": ["r²SCAN+rVV10 single point, 7 runs (11 atoms): from 7 s to 14 s (both of those: 100 k-points) on 4 vCPUs (AMD EPYC), summing to 72 s.", "r²SCAN+rVV10 relaxation in a fixed cell, 3 runs (11 atoms, 25 k-points, cell with vacuum): from 7 s to 9 s (both of those: 6 steps) on 16 vCPUs (AMD EPYC), summing to 24 s.", "r²SCAN+rVV10 single point with band energies, 2 runs (11 atoms, 25 k-points, cell with vacuum): 6 s (bands at 25 k-points) and 9 s (bands at 66 k-points) on 16 vCPUs (AMD EPYC).", "HSE06 single point with band energies, 2 runs (11 atoms): 8 s (36 k-points, bands at 1 k-point) and 19 s (16 k-points, bands at 3 k-points, cell with vacuum) on 16 vCPUs (AMD EPYC).", "Together these used 22 vCPU-minutes."]}}